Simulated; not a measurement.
{"formula": "ZnNiFe4O8", "space_group": "R3m", "property": "magnetic ground state among collinear orders", "method": {"name": "r²SCAN+U (U = 2.4 eV on Ni and 2.5 eV on Fe)", "program": "dft", "known_error": "On oxides and halides with a U in our tests, it told rightly whether a magnet has a net moment or is an antiferromagnet in 158 of 184, missed measured ordered moments by 0.3 μB on average, and gave an order to 10 of 11 that really have none."}, "notes": ["The moments are spins alone, and a site's is that within a sphere whose radius is about 0.4 of its atom's shortest bond.", "A label such as Fe1 counts that element's sites, in the structure's order.", "In our tests on oxides, the gap in r²SCAN with a U missed measured ones by 0.5 eV on average, and was about as often too wide as too narrow."], "caution": "Some of these results are doubtful; see the notes after them.", "structure": {"cell": {"a": 5.96, "c": 14.467}, "sites": [["Zn", "3a", 0, 0, 0], ["Ni", "3a", 0, 0, 0.3773], ["Fe", "3a", 0, 0, 0.7553], ["Fe", "9b", 0.1647, 0.8353, 0.2118], ["O", "3a", 0, 0, 0.136], ["O", "3a", 0, 0, 0.6223], ["O", "9b", 0.1596, 0.8404, 0.4655], ["O", "9b", 0.1783, 0.8217, 0.9555]], "relaxed_in": "r²SCAN+U (U = 2.4 eV on Ni and 2.5 eV on Fe)", "starting_structure": "a calculated one from the Materials Project"}, "values": {"magnetic_order": "ferrimagnetic", "kind_of_order_is_decided_in_this_method": true, "net_moment_μB_per_formula_unit": 12.0, "magnetisation_T": 0.94, "site_moments_μB": {"Zn": 0.03, "Ni": 1.67, "Fe1": -3.76, "Fe2": 3.97, "O1": 0.32, "O2": 0.12, "O3": 0.06, "O4": 0.29}, "list_of_orders": [{"order": "the ground state's order (spins opposed in none of the Fe2–Ni pairs at 2.93 Å, none at 3.01 Å and all of the Fe1–Fe2 pairs at 3.49 Å)", "energy_meV_per_magnetic_atom": -121}, {"order": "spins opposed in 1/3 of the Fe2–Ni pairs at 2.93 Å, none at 3.01 Å and 2/3 of the Fe1–Fe2 pairs at 3.49 Å", "energy_meV_per_magnetic_atom": -97}, {"order": "spins opposed in all of the Fe2–Ni pairs at 2.93 Å, none at 3.01 Å and all of the Fe1–Fe2 pairs at 3.49 Å", "energy_meV_per_magnetic_atom": -97}, {"order": "Fe opposed to Ni (spins opposed in all of the Fe2–Ni pairs at 2.93 Å, all at 3.01 Å and none of the Fe1–Fe2 pairs at 3.49 Å)", "energy_meV_per_magnetic_atom": -15.1}, {"order": "parallel spins", "energy_meV_per_magnetic_atom": 0}]}, "measured": ["Measured on NiZn(Fe2O4)2 (Fd-3m): saturation magnetisation 0.37 T (Ferroxcube ferrite, nominal composition).", "Measured on Ni0.5Zn0.5Fe2O4 (alloy, spinel, Fd-3m): saturation magnetisation 0.4946 T (ceramic, at 10 kOe, 1.11% porosity, vibrating sample magnetometer).", "Measured on Zn0.5Ni0.5Fe2O4 (alloy, spinel, Fd-3m): saturation moment per atom 0.714 μB (low temperature)."], "ground_state": {"method": "r²SCAN+U", "program": "dft", "energy_above_hull_meV_per_atom": 8}, "notes_on_the_results": {"notes": ["By their coarse meshes of k-points, the list's energies can be several meV off.", "Learned potentials relaxed some other structures of this formula and put them higher, and DFT didn't calculate them, so one may still be lower.", "Spins are parallel out to 3.01 Å, and opposed in all of the Fe1–Fe2 pairs at 3.47 Å and in all of the Fe1–Ni pairs at 3.50 Å.", "This is the lowest state found from 14 collinear starts. The list's distances and energies, per Ni or Fe atom, are from rougher runs with fewer k-points, on the structure relaxed from parallel spins. With the two compared states relaxed and with the full k-points, this state lies 125 meV per Ni or Fe atom below parallel spins. The list leaves out further states, from −96 up."]}}